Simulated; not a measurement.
{"compound": "Ga2(NEt2)2(tBu)2Cl2", "formula": "C16H38Cl2Ga2N2", "g_per_mol": 468.8, "ligands_with_charges_guessed_from_their_bond_lengths": {"NEt2": "CC[N-]CC, bound by 1 N to 2 metal atoms", "tBu": "C[C-](C)C, bound by 1 C", "Cl": "[Cl-], bound by 1 Cl"}, "crystal": "The start is a measured structure (at 190 K, Luke Grocholl et al., 2002, doi:10.1021/ic011278a; COD 4318027). As it's used here, it's in P-1 and is made of molecules, with 1 C16H38Cl2Ga2N2 in a primitive cell.", "method": "Plane-wave PAW DFT in VASP 6.6.1, at 520 eV, without spin–orbit coupling. rev-vdW-DF2 relaxed the crystal, with its cell and in its starting symmetry unless a mode at Γ proved clearly unstable, and the free molecule. r²SCAN-D4, r²SCAN+rVV10 and, in all but the dearest crystals, PBE0-D4 are single points on those structures. The compound is taken to stay this crystal and to evaporate whole: melting, other crystal forms, the loss of a ligand and decomposition weren't calculated, so a value doesn't show that it can be sublimed. Each molecule is in a cube that keeps it over 9 Å from its images, with a dipole correction. The crystal's k-mesh is 2×2×2 for its energies, in a primitive cell of 7.5×8.8×9.0 Å. PBE0's exact exchange is cut off at 7 Å in both phases. No other size of molecule was tried in the vapour. Every method shares rev-vdW-DF2's harmonic vibrations. The crystal has no thermal expansion or disorder, which overstates the entropy of sublimation and the pressure. The gas is ideal, with one conformer and any mirror image. Above its melting point the real pressure is the liquid's, which is lower. The vibrations come from finite differences, of 0.007 Å in the gas and 0.015 Å in the crystal, in a cell of 180 atoms at one k-point, with Phonopy and no dipole–dipole correction. Imaginary modes count as real, and none as under 8 cm⁻¹. By our own approximation, each group that can turn has a weak further spring, so that its entropy tends to a free rotor's and doesn't grow without limit.", "known_errors": ["In a check against measurements, rev-vdW-DF2 met our marks for enthalpies and temperatures, but missed our mark for changes between like compounds. They're mostly halides, carbonyls, cyclopentadienyls and β-diketonates, with no amide or alkoxide. Some vibrations, single points and gases' shapes were redone after its first scores.", "On 69 measured crystals the enthalpy's mean error was 13% in rev-vdW-DF2, 13% in r²SCAN-D4, 19% in r²SCAN+rVV10 and 11% in PBE0-D4, with biases of +8%, +3%, +17% and +3%. Part of that is the measurements', as two of one compound differ by 13% on average, in the 39 that have several. In rev-vdW-DF2 the change between 92 like pairs was off by 14 kJ/mol (81% of its mean size), with the right sign in 40 of the 53 changes of 10 kJ/mol or more.", "On 29, the kelvins at which a measured pressure is reached were off by 8%, 12%, 8% and 12%, in that order of methods, and the pressures by a mean 1.0, 1.6, 1.0 and 1.7 powers of ten. For the 16 metal-organics, hypothetical packings included, log10 of the calculated pressure over the measured one averaged +1.2, +1.9, +0.1 and +2.4, and 9 M(acac)3's entropies of sublimation were 12 to 20% too high, which r²SCAN+rVV10's high enthalpies offset.", "Hypothetical packings were off by 24% in 25 enthalpies and 15% in 6 temperatures, in rev-vdW-DF2. The worst temperature, ZrBr4's, was off by -44%.", "A second DFT program, our DFT code, repeated 44 early crystals' static energies on the same structures. It differed by a mean 1.5% in r²SCAN+rVV10, but was always lower in rev-vdW-DF2: by 4 to 7% for compounds with carbon, and by up to 18% for halides.", "In small crystals, 680 eV (six tested) or finer grids (five) moved the static energies by 0.6% at most. Another 3 Å on the least vacuum and the mesh's least repeat (eleven) moved them by up to 0.3%, or 2% in SbI3. A larger cell for the vibrations moved six crystals' entropies by up to 1.6%, and their lowest optical modes by up to 7%, but in 39 whose first cell had forces of over 0.04 eV/Å it moved the entropy by up to 6%, and in 17 of those a low mode by 10 to 58%. ", "For a random 30 early molecules of over 35 atoms, a longer search of the gas's shapes, from another seed, gained at most 0.6 kJ/mol (0.3% of the static energy). "], "spin": {"net_unpaired_electrons": "0", "about": "No other spin of the crystal's own molecule was calculated. The monomer's spin was chosen separately."}, "sublimation": [{"change": "Ga2(NEt2)2(tBu)2Cl2, crystal → Ga2(NEt2)2(tBu)2Cl2, gas", "static_energy_kJ_per_mol": {"rev-vdW-DF2": 138.6, "r²SCAN-D4": 124.9, "r²SCAN+rVV10": 142.6, "PBE0-D4": 118.5, "range": "24.1 kJ/mol, 18% of their mean size"}, "enthalpy_at_298_K_kJ_per_mol": {"rev-vdW-DF2": 135.9, "r²SCAN-D4": 122.1, "r²SCAN+rVV10": 139.8, "PBE0-D4": 115.8, "range": "24.0 kJ/mol, 19% of their mean size"}, "entropy_at_298_K_and_1_bar_J_per_mol_K": 236, "zero_point_change_kJ_per_mol": -1.5}, {"change": "1/2 Ga2(NEt2)2(tBu)2Cl2, crystal → GaC8ClH19N (the monomer), gas", "static_energy_kJ_per_mol": {"rev-vdW-DF2": 168.2, "r²SCAN-D4": 170.4, "r²SCAN+rVV10": 183.0, "PBE0-D4": 167.3, "range": "15.7 kJ/mol, 9% of their mean size"}, "enthalpy_at_298_K_kJ_per_mol": {"rev-vdW-DF2": 162.6, "r²SCAN-D4": 164.8, "r²SCAN+rVV10": 177.4, "PBE0-D4": 161.7, "range": "15.7 kJ/mol, 9% of their mean size"}, "entropy_at_298_K_and_1_bar_J_per_mol_K": 261, "zero_point_change_kJ_per_mol": -6.4}], "vapour_pressure_over_the_crystal": {"°C": [25, 150, 200, 250], "log10_Pa": {"r²SCAN-D4": [-4.0, 2.2, 3.8, 5.0], "r²SCAN+rVV10": [-7.1, 0.0, 1.8, 3.3], "PBE0-D4": [-2.9, 3.0, 4.5, 5.7]}, "K_at_which_it_is_133_Pa_(1_Torr)": {"rev-vdW-DF2": 468, "r²SCAN-D4": 420, "r²SCAN+rVV10": 482, "PBE0-D4": 398, "range": "84 K, 19% of their mean size"}, "share_of_the_molecules_there": {"Ga2(NEt2)2(tBu)2Cl2": {"rev-vdW-DF2": 0.98, "r²SCAN-D4": 1.0, "r²SCAN+rVV10": 1.0, "PBE0-D4": 1.0}, "GaC8ClH19N (the monomer)": {"rev-vdW-DF2": 0.02, "r²SCAN-D4": 9.7e-05, "r²SCAN+rVV10": 0.0017, "PBE0-D4": 1.8e-05}}}, "parts_of_the_first_static_energy_kJ_per_mol": {"parting_the_rigid_molecules_in_rev-vdW-DF2": 140.1, "their_relaxing_in_the_gas_in_rev-vdW-DF2": -1.5, "the_D4_term_of_r²SCAN-D4": 81.6, "the_D4_term_of_PBE0-D4": 128.3}, "in_rev-vdW-DF2": {"mean_bonds_Å": {"measured": {"Ga–Cl": 2.23, "Ga–C": 1.998, "Ga–N": 2.021}, "relaxed_crystal": {"Ga–Cl": 2.245, "Ga–C": 2.006, "Ga–N": 2.036}, "gas": {"Ga–Cl": 2.232, "Ga–C": 2.008, "Ga–N": 2.043}}, "crystal": {"density_g_per_cm3": 1.445, "short_contacts_between_molecules_Å": {"H···H": 2.29, "Cl···H": 2.91, "Cl···C": 3.57}, "lowest_optical_modes_at_Γ_cm-1": "47 52 61 69 74 79 90 96 105 107 120 122", "space_group": "P-1", "hall_symbol": "-P 1", "cell_Å_and_degrees": [7.501, 8.85, 9.005, 85.455, 74.286, 69.466], "fractional_sites": "Ga 0.5117 0.6369 0.4020; Cl 0.7214 0.7431 0.4517; N 0.6573 0.3939 0.3873; C 0.0010 0.3794 0.2344; C 0.7257 0.1331 0.2493; C 0.2548 0.6969 0.1876; C 0.5741 0.7508 0.0932; C 0.2927 0.9365 0.2883; C 0.8695 0.3467 0.3858; C 0.6306 0.3166 0.2572; C 0.3989 0.7604 0.2326; H 0.0121 0.3046 0.1379; H 0.1506 0.3506 0.2484; H 0.9475 0.5074 0.2031; H 0.8879 0.0930 0.2174; H 0.6824 0.0841 0.1613; H 0.6768 0.0780 0.3598; H 0.3262 0.5725 0.1407; H 0.1952 0.7741 0.0966; H 0.1270 0.7001 0.2845; H 0.6530 0.6267 0.0459; H 0.6819 0.7941 0.1223; H 0.5217 0.8272 0.9993; H 0.3882 0.9875 0.3259; H 0.1608 0.9504 0.3851; H 0.2427 0.0115 0.1927; H 0.9259 0.2176 0.4134; H 0.8778 0.4145 0.4796; H 0.6892 0.3688 0.1474; H 0.4708 0.3495 0.2722"}, "gas": {"Ga2(NEt2)2(tBu)2Cl2": {"search": "The learned potential OrbMol-v2 relaxed 40 shaken starts, with any groups turned, and no other isomer tried. DFT relaxed the shape that it has in the crystal's start, and the potential's lowest. They ended within 0.3 kJ/mol.", "ligand_atoms_at_bonding_distance": "Ga has 1 C and 1 Cl and 2 N (×2)", "dipole_D": 0.0, "symmetry_within_0.3_Å": {"symmetry_number": 2}, "lowest_modes_cm-1": "10 50 52 65 85 92 93 105 107 110 121 125", "structure_Å": "Ga 1.213 0.517 -0.626; Ga -1.213 -0.517 0.626; Cl 2.984 -0.764 -0.173; Cl -2.984 0.764 0.173; N -0.268 -0.783 -1.166; N 0.268 0.783 1.166; C 1.016 -2.415 -2.626; C -2.244 -1.171 -2.711; C -1.016 2.415 2.626; C 2.244 1.171 2.711; C 0.601 3.007 -2.159; C 2.365 1.474 -3.067; C 2.834 2.843 -1.029; C -0.601 -3.007 2.159; C -2.365 -1.474 3.067; C -2.834 -2.843 1.029; C 0.205 -2.186 -1.353; C -1.054 -0.292 -2.336; C -0.205 2.186 1.353; C 1.054 0.292 2.336; C 1.751 2.063 -1.789; C -1.751 -2.063 1.789; H 0.412 -2.290 -3.537; H 1.408 -3.443 -2.625; H 1.877 -1.732 -2.674; H -1.936 -2.159 -3.084; H -2.820 -0.679 -3.510; H -2.919 -1.310 -1.854; H -0.412 2.290 3.537; H -1.408 3.443 2.625; H -1.877 1.732 2.674; H 2.919 1.310 1.854; H 1.936 2.159 3.084; H 2.820 0.679 3.510; H 0.141 3.477 -1.276; H -0.193 2.501 -2.728; H 0.989 3.824 -2.797; H 1.623 0.926 -3.672; H 3.198 0.789 -2.845; H 2.762 2.291 -3.700; H 3.681 2.200 -0.746; H 2.441 3.317 -0.114; H 3.229 3.654 -1.672; H 0.193 -2.501 2.728; H -0.989 -3.824 2.797; H -0.141 -3.477 1.276; H -1.623 -0.926 3.672; H -3.198 -0.789 2.845; H -2.762 -2.291 3.700; H -3.681 -2.200 0.746; H -2.441 -3.317 0.114; H -3.229 -3.654 1.672; H -0.663 -2.868 -1.337; H 0.831 -2.437 -0.484; H -0.382 -0.184 -3.205; H -1.422 0.713 -2.082; H 0.663 2.868 1.337; H -0.831 2.437 0.484; H 0.382 0.184 3.205; H 1.422 -0.713 2.082"}, "GaC8ClH19N (the monomer)": {"search": "The learned potential OrbMol-v2 relaxed 40 shaken starts, with its groups turned and its ligands swung about the metal. DFT relaxed the shape that it has in the crystal's start, and the potential's lowest. They ended within 0.3 kJ/mol.", "net_unpaired_electrons": 0, "ligand_atoms_at_bonding_distance": "Ga has 1 C and 1 Cl and 1 N", "dipole_D": 3.06, "symmetry_within_0.3_Å": {"symmetry_number": 1, "is_chiral": true}, "lowest_modes_cm-1": "21 38 48 63 82 93 114 156 195 207 228 230", "structure_Å": "Ga -0.301 0.097 -0.015; Cl -1.390 1.366 -1.425; N 1.463 -0.022 -0.453; C 2.726 1.980 -1.250; C 2.639 -2.224 -0.267; C -0.555 -1.530 2.405; C -2.468 -1.577 0.777; C -2.083 0.456 2.196; C 2.036 0.663 -1.613; C 2.405 -0.830 0.322; C -1.403 -0.694 1.441; H 3.520 1.828 -0.503; H 3.184 2.438 -2.140; H 1.994 2.688 -0.833; H 3.000 -2.165 -1.305; H 3.388 -2.779 0.321; H 1.702 -2.803 -0.269; H -0.044 -2.364 1.898; H -1.208 -1.970 3.183; H 0.206 -0.924 2.923; H -2.024 -2.432 0.241; H -3.086 -1.010 0.065; H -3.141 -1.988 1.554; H -2.689 1.084 1.527; H -1.354 1.104 2.708; H -2.756 0.040 2.970; H 2.756 -0.012 -2.114; H 1.235 0.862 -2.341; H 3.370 -0.293 0.395; H 2.038 -0.930 1.356"}}}, "doubts": ["Some of these results are doubtful; see the notes after them."], "notes_on_the_results": {"doubts": ["Free Ga2(NEt2)2(tBu)2Cl2 has 1 mode under 15 cm⁻¹ in size. Unless it's only a group's turning, such a mode swings too far in the harmonic model, and each may overstate the pressure two to four times."]}, "run_times": ["r²SCAN single point on a molecule, to choose its spin, in VASP, 2 runs (30 to 60 atoms): 76 to 93 s each on 16 vCPUs (AMD EPYC).", "rev-vdW-DF2 relaxation of a crystal and its cell in VASP (60 atoms): 263 s on 16 vCPUs (AMD EPYC).", "rev-vdW-DF2 force constants of a crystal by finite differences in VASP, 3 runs (180 atoms): 4,977 to 5,071 s each on 16 vCPUs (AMD EPYC).", "phonons and free energies from the force constants, in Phonopy (60 atoms): 3 s on 4 vCPUs (AMD EPYC).", "single points on a crystal, up to r²SCAN+rVV10, in VASP (60 atoms): 267 s on 16 vCPUs (AMD EPYC).", "single points on a crystal, up to PBE0, in VASP (60 atoms): 658 s on 16 vCPUs (AMD EPYC).", "rev-vdW-DF2 single point on a molecule in its crystal's shape, in VASP (60 atoms): 128 s on 16 vCPUs (AMD EPYC).", "a search of a molecule's shapes, with the learned potential OrbMol-v2, 3 runs (30 to 60 atoms): 66 to 214 s each on 8 vCPUs (Intel Xeon).", "rev-vdW-DF2 relaxation of a molecule in VASP, 4 runs (30 to 60 atoms): 286 to 555 s each on 16 vCPUs (AMD EPYC).", "rev-vdW-DF2 force constants of a molecule by finite differences in VASP, 8 runs (30 to 60 atoms): 1,649 to 3,719 s each on 16 vCPUs (AMD EPYC).", "single points on a molecule, up to r²SCAN+rVV10, in VASP, 2 runs (30 to 60 atoms): 263 to 359 s each on 16 vCPUs (AMD EPYC, Intel Xeon).", "single points on a molecule, up to PBE0, in VASP, 2 runs (30 to 60 atoms): 125 to 1,024 s each on 16 vCPUs (AMD EPYC)."]}